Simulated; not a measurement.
{"formula": "Ra2ReF8", "space_group": "C2/m", "property": "band gap", "method": {"name": "HSE06, without phonons or spin–orbit coupling", "program": "dft", "known_error": "In our one test on a magnet of a 4d or 5d metal HSE06's gap was about 2 eV wider than the measured one, and in 44 magnetic insulators of 3d metals it missed by 0.7 eV on average."}, "notes": ["The least direct gap is taken within one spin.", "Excitations within a partly filled d shell can absorb light far below this gap.", "Spin–orbit coupling, which is left out, may change this gap.", "Coordinates of k are in the reciprocal axes of the conventional cell.", "The remaining notes are on the crystal's structure and ground state.", "Nearly all the compounds of Ra from which the hull is built are copies of like elements' compounds, so a missing competing phase is likelier than usual.", "The magnetic orders were compared without spin–orbit coupling, which is strong on Re, and can change which is lowest.", "r²SCAN can choose the wrong magnetic order, or give one to a crystal that really has none."], "caution": "The crystal's structure or ground state is in some doubt; see the notes after the results.", "structure": {"cell": {"a": 11.026, "b": 8.179, "c": 5.057, "beta": 109.12}, "sites": [["Ra", "4i", 0.3344, 0, 0.6408], ["Re", "2a", 0, 0, 0], ["F", "4i", 0.1106, 0, 0.7694], ["F", "4i", 0.4124, 0, 0.1945], ["F", "8j", 0.1156, 0.1663, 0.2363]], "relaxed_in": "r²SCAN", "starting_structure": "a guess, made by putting other elements into another crystal's structure, with its cell estimated from like compounds, by learned potentials and a fit to DFT's volumes"}, "values": {"band_gap_eV": 4.02, "gap_type": "between opposite spins", "valence_top_at": "zone-boundary point k = (1, 0, 0)", "conduction_bottom_at": "zone-boundary point k = (1, 0, 0)", "least_direct_gap_eV": 5.11, "least_direct_gap_at": "Γ", "band_gap_with_spin_orbit_eV": null}, "ground_state": {"method": "r²SCAN", "program": "dft", "energy_above_hull_meV_per_atom": 53, "band_gap_eV": 2.53, "band_gap_with_spin_orbit_eV": 2.24, "magnetic_order": "ferromagnetic", "kind_of_order_is_decided_in_this_method": false}, "notes_on_the_results": {"notes": ["The valence top is in the majority spin, and the conduction bottom in the other.", "HSE06 with spin–orbit coupling isn't set up here for magnets. The change that the coupling makes in r²SCAN would leave a gap of 3.73 eV, but what it does to this partly filled shell there needn't hold in HSE06.", "The remaining notes are on the crystal's structure and ground state.", "The crystal's relaxation moved far from the starting structure.", "The magnetic order is undecided, since the lowest states are too close to rank with confidence."]}, "run_times": {"this_property": ["HSE06 single point with band energies (11 atoms, 36 k-points, bands at 4 k-points, spin-polarised): 16 s on 16 vCPUs (AMD EPYC)."]}}